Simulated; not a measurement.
{"material": "ZrO2 with Ba on 3.12% of the cation sites and Ta on 6.25% of the cation sites, stress-free", "wanted": "its permittivity, stiffness and piezoelectric constants", "series": ["Fluorite oxides with 1 Ba on cation sites and 2 Ta on cation sites, in a cell of 32 formula units, stress-free: the host changes", "ZrO2 with 1 X on cation sites and 2 Ta on cation sites, in a cell of 32 formula units, stress-free: the element X changes", "ZrO2 with n Ba on cation sites and 2n Ta on cation sites, in a cell of 32 formula units, stress-free: the number n changes"], "method": "Plane-wave PAW DFT in our DFT code, at 0 K, in a neutral periodic cell of 32 formula units, Zr29Ta2BaO64, with a smooth cutoff centred at 570 eV (510 in HSE06). Structures were searched with the learned potential PET-MAD, and relaxed on the forces of r²SCAN+rVV10. The cations are in one fixed quasi-random arrangement. The search for the tetragonal phase leans against forms in which Hf and Zr lose their eighth bond, so such a form can lie lower. The cell's edges are relaxed and its angles held, but for the monoclinic one. Values in r²SCAN, PBEsol, LDA and HSE06 are each relaxed again in that functional, on its own lattice. Gaps are between the last filled and the first empty level on four k-points that include Γ, after a search for lower electronic states. Optical permittivities and Born charges are by perturbation theory, on k-points that our DFT code refines. The ions' harmonic response, the stiffness and the Berry phases are by finite differences on the k-point (¼, ¼, ¼), and in HSE06 on those four points.", "definitions": "Permittivities are relative and at fixed strain, stiffnesses are at fixed field, and piezoelectric constants are the proper ones. All are those of one domain, with no part from moving walls, hopping defects or a change of phase. Axes 1, 2 and 3 are x, y and z, which lie along or near each cell's a, b and c. In the polar phase a is the long axis, and c points along the polarisation as counted from the fluorite structure. The tetragonal phase has a cell like the fluorite's, and its fourfold axis is that of its largest shift, which is usually a. d33f is along c, with the plane across it clamped. A mean is a third of the trace. The effective polar frequency is that at which one vibration with all the Born charges' strength would give the ions' part of the permittivity. The shifts are means along axis 3, for a field or a strain along it, and linearity is tested only there. Coordinations are Hoppe's effective ones.", "known_errors": ["Mean errors of r²SCAN+rVV10 against measurements at room temperature, with marks that were set beforehand: monoclinic and polar fluorites' static permittivity, 17% on 4 values (mark 25%); bulk yttria-stabilised zirconia's static permittivity, 21% on 4 values (mark 20%) and 44% on 1 change with doping, which misses; doped tetragonal and cubic films' static permittivity, 41% on 6 values (mark 25%), which misses; yttria-stabilised zirconia's optical permittivity, 9% on 1 value (mark 10%).", "For HfO2 and its alloys alone, the sizes were off by these amounts: static permittivity −31 to +145% (8 values).", "For ZrO2 and its alloys alone, the sizes were off by these amounts: static permittivity −11 to +27% (6 values); optical permittivity +9% (1 value).", "Laboratories differ by up to about half on these permittivities. Stiffnesses, piezoelectric constants, strained films and uncompensated vacancies weren't checked against measurements.", "Against denser k-meshes, in one or two doped cells, the semilocal permittivities, stiffnesses and e33 moved by 0.2% at most, and the shears' e by under 2%, but the one k-point splits tetragonal HfO2's two equal principal values by up to 6%.", "In 16 polar cells VASP, along our DFT code's patterns of shifts, differed on average by 2.9% in the ions' part of ε33, 3.7% in e33 and 0.6% in C33.", "In 3 doped hafnias, the standard deviation between two or three quasi-random arrangements was 0 to 2% in the monoclinic phase's mean static permittivity, 1 to 5% in the polar one's, 18 to 39% in the tetragonal one's and 7 to 43% in e33.", "In 5 doped zirconias, the standard deviation between two or three quasi-random arrangements was 0 to 1% in the monoclinic phase's mean static permittivity, 1 to 10% in the polar one's, 2 to 7% in the tetragonal one's and 3 to 32% in e33."], "doubts": ["Some of these results are doubtful; see the notes after them."], "phases": {"polar orthorhombic (Pca2₁)": {"mean_static_permittivity": {"r²SCAN+rVV10": 26.5, "r²SCAN": 27.7, "PBEsol": 27.9, "LDA": 25.8, "HSE06": 26.7}, "static_permittivity_11_22_33": {"r²SCAN+rVV10": [22.8, 29.1, 27.6], "r²SCAN": [23.4, 30.8, 29.0], "PBEsol": [24.1, 31.2, 28.3], "LDA": [22.5, 28.7, 26.1], "HSE06": [22.4, 29.7, 28.0]}, "mean_optical_permittivity": {"r²SCAN+rVV10": 5.09, "r²SCAN": 5.06, "PBEsol": 5.56, "LDA": 5.55, "HSE06": 4.7}, "e33_C_per_m2": {"r²SCAN+rVV10": -1.76, "r²SCAN": -1.64, "PBEsol": -1.64, "LDA": -1.87, "HSE06": -1.57}, "e31_C_per_m2": {"r²SCAN+rVV10": -1.99, "r²SCAN": -2.42, "PBEsol": -1.87, "LDA": -1.45, "HSE06": -2.54}, "e32_C_per_m2": {"r²SCAN+rVV10": -1.94, "r²SCAN": -1.97, "PBEsol": -1.81, "LDA": -1.75, "HSE06": -1.86}, "e15_C_per_m2": {"r²SCAN+rVV10": -0.24, "r²SCAN": -0.29, "PBEsol": -0.23, "LDA": -0.16, "HSE06": -0.32}, "e24_C_per_m2": {"r²SCAN+rVV10": 0.81, "r²SCAN": 0.83, "PBEsol": 0.85, "LDA": 0.84, "HSE06": 0.73}, "d33_pm_per_V": {"r²SCAN+rVV10": -3.0, "r²SCAN": -2.2, "PBEsol": -2.8, "LDA": -4.0, "HSE06": -1.9}, "d31_pm_per_V": {"r²SCAN+rVV10": -3.7, "r²SCAN": -6.0, "PBEsol": -3.6, "LDA": -1.4, "HSE06": -6.9}, "d32_pm_per_V": {"r²SCAN+rVV10": -2.9, "r²SCAN": -2.7, "PBEsol": -2.8, "LDA": -2.8, "HSE06": -2.1}, "d15_pm_per_V": {"r²SCAN+rVV10": -2.8, "r²SCAN": -3.7, "PBEsol": -2.9, "LDA": -1.8, "HSE06": -4.1}, "d24_pm_per_V": {"r²SCAN+rVV10": 9.9, "r²SCAN": 10.4, "PBEsol": 11.1, "LDA": 10.2, "HSE06": 8.9}, "d33f_pm_per_V": {"r²SCAN+rVV10": -5.16, "r²SCAN": -4.72, "PBEsol": -4.92, "LDA": -5.51, "HSE06": -4.3}, "C11_C22_C33_GPa": {"r²SCAN+rVV10": [345, 366, 342], "r²SCAN": [314, 363, 347], "PBEsol": [336, 355, 334], "LDA": [376, 373, 340], "HSE06": [308, 378, 364]}, "C23_C13_C12_GPa": {"r²SCAN+rVV10": [121, 100, 137], "r²SCAN": [121, 90, 123], "PBEsol": [121, 102, 137], "LDA": [127, 119, 158], "HSE06": [126, 87, 121]}, "C44_C55_C66_GPa": {"r²SCAN+rVV10": [83, 85, 118], "r²SCAN": [81, 77, 112], "PBEsol": [78, 79, 113], "LDA": [83, 89, 122], "HSE06": [84, 75, 113]}, "Hill_bulk_and_shear_moduli_GPa": {"r²SCAN+rVV10": [196, 102], "r²SCAN": [187, 98], "PBEsol": [193, 97], "LDA": [210, 103], "HSE06": [189, 100]}, "gap_eV": {"r²SCAN+rVV10": 3.86, "r²SCAN": 3.91, "PBEsol": 3.39, "LDA": 3.33, "HSE06": 5.07}, "lattice_constants_A": {"r²SCAN+rVV10": [5.286, 5.077, 5.1], "r²SCAN": [5.304, 5.088, 5.117], "PBEsol": [5.272, 5.068, 5.089], "LDA": [5.227, 5.032, 5.047], "HSE06": [5.288, 5.074, 5.103]}, "what_explains_them_in_r²SCAN+rVV10": {"volume_per_cation_site_A3": 34.22, "density_g_per_cm3": 6.322, "by_element": {"Ta": {"coordination": 6.7, "bond_A": 2.05, "bader_charge_e": 3.04, "mean_born_charge_e": 6.31, "shift_against_O_pm_per_MV_per_cm": 0.82, "shift_against_O_pm_per_percent_of_strain": -1.29}, "Zr": {"coordination": 6.7, "bond_A": 2.146, "bader_charge_e": 2.69, "mean_born_charge_e": 5.39, "shift_against_O_pm_per_MV_per_cm": 0.93, "shift_against_O_pm_per_percent_of_strain": -1.23}, "Ba": {"coordination": 7.0, "bond_A": 2.497, "bader_charge_e": 1.54, "mean_born_charge_e": 2.91, "shift_against_O_pm_per_MV_per_cm": 1.01, "shift_against_O_pm_per_percent_of_strain": -3.14}, "O": {"coordination": 3.3, "bond_A": 2.138, "bader_charge_e": -1.34, "mean_born_charge_e": -2.68}}, "largest_shear_stress_that_the_held_shape_leaves_GPa": 0.5, "anions'_mean_polar_shift_A": 0.293, "effective_polar_frequency_per_cm": 294, "ions'_part_of_the_permittivity_33": {"linear": 22.6, "between fields of ±1 MV/cm": 22.6}, "with_the_ions_clamped": {"e33_C_per_m2": 0.65, "C33_GPa": 416}, "ions'_part_of_e33_C_per_m2": {"linear": -2.42, "between strains of ±0.5%": -2.42}}}, "tetragonal (P4₂/nmc)": {"mean_static_permittivity": {"r²SCAN+rVV10": 48.8, "r²SCAN": 52.0, "PBEsol": 43.9, "LDA": 44.1, "HSE06": 38.0}, "static_permittivity's_principal_values": {"r²SCAN+rVV10": [21.5, 56.8, 68.2], "r²SCAN": [19.6, 64.2, 72.1], "PBEsol": [23.1, 51.2, 57.4], "LDA": [23.2, 50.7, 58.5], "HSE06": [18.9, 31.9, 63.1]}, "mean_optical_permittivity": {"r²SCAN+rVV10": 5.09, "r²SCAN": 5.01, "PBEsol": 5.58, "LDA": 5.58, "HSE06": 4.63}, "Hill_bulk_and_shear_moduli_GPa": {"r²SCAN+rVV10": [136, 41]}, "gap_eV": {"r²SCAN+rVV10": 4.2, "r²SCAN": 4.28, "PBEsol": 3.63, "LDA": 3.77, "HSE06": 5.48}, "lattice_constants_A": {"r²SCAN+rVV10": [5.25, 5.111, 5.1], "r²SCAN": [5.309, 5.121, 5.121], "PBEsol": [5.21, 5.103, 5.095], "LDA": [5.06, 5.132, 5.06], "HSE06": [5.315, 5.109, 5.118]}, "share_of_Hf_and_Zr_with_eight_bonds_of_those_that_vacancies_allow": {"r²SCAN+rVV10": 0.9, "r²SCAN": 0.66, "PBEsol": 0.69, "LDA": 1.0, "HSE06": 0.31}, "what_explains_them_in_r²SCAN+rVV10": {"volume_per_cation_site_A3": 34.21, "density_g_per_cm3": 6.324, "by_element": {"Ta": {"coordination": 5.2, "bond_A": 1.968, "bader_charge_e": 3.0, "mean_born_charge_e": 6.17, "shift_against_O_pm_per_MV_per_cm": 3.2}, "Zr": {"coordination": 6.5, "bond_A": 2.148, "bader_charge_e": 2.69, "mean_born_charge_e": 5.45, "shift_against_O_pm_per_MV_per_cm": 2.52}, "Ba": {"coordination": 7.9, "bond_A": 2.528, "bader_charge_e": 1.54, "mean_born_charge_e": 2.85, "shift_against_O_pm_per_MV_per_cm": 5.65}, "O": {"coordination": 3.1, "bond_A": 2.135, "bader_charge_e": -1.34, "mean_born_charge_e": -2.71}}, "largest_shear_stress_that_the_held_shape_leaves_GPa": 0.4, "anions'_mean_tetragonal_shift_along_a_b_c_A": [0.28, 0.09, 0.0], "effective_polar_frequency_per_cm": 206, "ions'_part_of_the_permittivity_33": {"linear": 59.7, "between fields of ±1 MV/cm": 63.7}}}, "monoclinic (P2₁/c)": {"mean_static_permittivity": {"r²SCAN+rVV10": 21.0, "r²SCAN": 21.6, "PBEsol": 21.9, "LDA": 20.6, "HSE06": 20.9}, "static_permittivity's_principal_values": {"r²SCAN+rVV10": [16.8, 22.4, 23.9], "r²SCAN": [17.3, 23.0, 24.5], "PBEsol": [17.6, 23.2, 25.1], "LDA": [16.5, 21.7, 23.5], "HSE06": [17.2, 22.0, 23.5]}, "mean_optical_permittivity": {"r²SCAN+rVV10": 4.95, "r²SCAN": 4.91, "PBEsol": 5.37, "LDA": 5.37, "HSE06": 4.55}, "Hill_bulk_and_shear_moduli_GPa": {"r²SCAN+rVV10": [162, 90]}, "gap_eV": {"r²SCAN+rVV10": 3.75, "r²SCAN": 3.75, "PBEsol": 3.25, "LDA": 3.23, "HSE06": 4.88}, "lattice_constants_A": {"r²SCAN+rVV10": [5.284, 5.14, 5.246], "r²SCAN": [5.326, 5.167, 5.242], "PBEsol": [5.291, 5.14, 5.227], "LDA": [5.234, 5.095, 5.196], "HSE06": [5.33, 5.167, 5.213]}, "what_explains_them_in_r²SCAN+rVV10": {"angles_deg": [90.0, 90.0, 98.8], "volume_per_cation_site_A3": 35.2, "density_g_per_cm3": 6.145, "by_element": {"Ta": {"coordination": 6.7, "bond_A": 2.048, "bader_charge_e": 3.04, "mean_born_charge_e": 6.3, "shift_against_O_pm_per_MV_per_cm": 0.6}, "Zr": {"coordination": 6.7, "bond_A": 2.143, "bader_charge_e": 2.68, "mean_born_charge_e": 5.33, "shift_against_O_pm_per_MV_per_cm": 0.62}, "Ba": {"coordination": 6.7, "bond_A": 2.485, "bader_charge_e": 1.54, "mean_born_charge_e": 2.88, "shift_against_O_pm_per_MV_per_cm": 0.59}, "O": {"coordination": 3.3, "bond_A": 2.137, "bader_charge_e": -1.33, "mean_born_charge_e": -2.65}}, "largest_shear_stress_that_the_held_shape_leaves_GPa": 0.7, "effective_polar_frequency_per_cm": 335, "ions'_part_of_the_permittivity_33": {"linear": 17.3, "between fields of ±1 MV/cm": 17.3}}}}, "changes": {"from": "ZrO2, stress-free", "the polar phase's mean static permittivity": {"r²SCAN+rVV10": 1.5, "r²SCAN": 1.9, "PBEsol": 1.5, "LDA": 1.3, "HSE06": 1.9, "methods_agree_on_the_sign": "yes"}, "the polar phase's e33, in C/m²": {"r²SCAN+rVV10": -0.1, "r²SCAN": -0.16, "PBEsol": -0.08, "LDA": -0.09, "HSE06": -0.16, "methods_agree_on_the_sign": "yes"}, "the polar phase's d33 with its plane clamped, in pm/V": {"r²SCAN+rVV10": -0.73, "r²SCAN": -0.82, "PBEsol": -0.63, "LDA": -0.75, "HSE06": -0.74, "methods_agree_on_the_sign": "yes"}, "the tetragonal phase's mean static permittivity": {"r²SCAN+rVV10": 0.1, "r²SCAN": -4.8, "PBEsol": -7.6, "LDA": 3.9, "HSE06": -14.3, "methods_agree_on_the_sign": "no"}, "the monoclinic phase's mean static permittivity": {"r²SCAN+rVV10": 1.2, "r²SCAN": 1.5, "PBEsol": 1.3, "LDA": 1.1, "HSE06": 1.7, "methods_agree_on_the_sign": "yes"}}, "r²SCAN+rVV10_structure_of_the_polar_phase": {"cell_A": [[10.571, 0.0, 0.0], [0.0, 10.154, 0.0], [0.0, 0.0, 10.201]], "fractional_positions": {"Ta": "0.9831 0.9920 0.9982; 0.4836 0.4859 0.5005", "Zr": "0.9853 0.9886 0.5009; 0.0187 0.7607 0.7522; 0.0199 0.7559 0.2478; 0.9864 0.4905 0.0022; 0.9870 0.4883 0.4949; 0.0149 0.2607 0.7517; 0.0130 0.2580 0.2501; 0.7628 0.9892 0.7499; 0.7669 0.9925 0.2497; 0.7337 0.7620 0.0041; 0.7348 0.7581 0.4924; 0.7682 0.4933 0.2506; 0.7369 0.2594 0.9968; 0.7368 0.2542 0.4998; 0.4834 0.9951 0.0060; 0.4850 0.9876 0.4996; 0.5123 0.7672 0.7578; 0.5150 0.7558 0.2492; 0.4845 0.4900 0.0009; 0.5124 0.2525 0.7471; 0.5182 0.2588 0.2492; 0.2647 0.9943 0.7502; 0.2658 0.9919 0.2517; 0.2366 0.7586 0.0021; 0.2351 0.7570 0.5015; 0.2650 0.4945 0.7495; 0.2664 0.4894 0.2505; 0.2366 0.2592 0.9961; 0.2327 0.2555 0.5011", "Ba": "0.7540 0.5023 0.7473", "O": "0.8684 0.8641 0.8809; 0.8837 0.8499 0.6251; 0.8672 0.8541 0.3706; 0.8934 0.8642 0.1219; 0.9543 0.6028 0.8358; 0.8232 0.5897 0.5220; 0.9454 0.5817 0.3008; 0.8166 0.5916 0.0658; 0.8835 0.3405 0.8848; 0.8928 0.3439 0.6120; 0.8663 0.3523 0.3702; 0.8835 0.3548 0.1265; 0.9397 0.0835 0.8256; 0.8181 0.0842 0.5681; 0.9344 0.0890 0.3196; 0.8212 0.0857 0.0639; 0.6124 0.9193 0.8771; 0.6313 0.8853 0.6249; 0.6162 0.8937 0.3741; 0.6346 0.8940 0.1280; 0.6783 0.7023 0.8284; 0.5685 0.6417 0.5654; 0.6861 0.6666 0.3069; 0.5639 0.6605 0.0692; 0.5987 0.3711 0.8859; 0.6116 0.3806 0.6041; 0.6130 0.4002 0.3717; 0.6378 0.3950 0.1250; 0.6917 0.1651 0.8093; 0.5717 0.1462 0.5727; 0.6858 0.1604 0.3204; 0.5726 0.1566 0.0764; 0.3664 0.8606 0.8765; 0.3825 0.8549 0.6240; 0.3662 0.8543 0.3745; 0.3828 0.8565 0.1260; 0.4411 0.5890 0.8186; 0.3245 0.5853 0.5627; 0.4389 0.5852 0.3270; 0.3180 0.5906 0.0744; 0.3596 0.3600 0.8729; 0.3829 0.3597 0.6224; 0.3689 0.3571 0.3781; 0.3861 0.3554 0.1253; 0.4283 0.0949 0.8269; 0.3210 0.0928 0.5748; 0.4336 0.0910 0.3209; 0.3154 0.0938 0.0737; 0.1131 0.8998 0.8808; 0.1358 0.8940 0.6256; 0.1179 0.8905 0.3755; 0.1322 0.8994 0.1222; 0.1968 0.6700 0.8164; 0.0722 0.6549 0.5737; 0.1883 0.6581 0.3212; 0.0746 0.6600 0.0721; 0.1199 0.3993 0.8734; 0.1365 0.3910 0.6246; 0.1182 0.3906 0.3727; 0.1359 0.3865 0.1242; 0.1834 0.1615 0.8189; 0.0706 0.1528 0.5699; 0.1827 0.1583 0.3199; 0.0622 0.1497 0.0634"}}, "notes_on_the_results": {"doubts": ["In r²SCAN, PBEsol and HSE06 the tetragonal cell has distorted with the cell's own period, and only 31 to 69% of the Hf and Zr that could have eight bonds keep them. That can halve its permittivity. The other methods are in a less distorted form."]}, "run_times": ["one phase's search with PET-MAD, and its r²SCAN+rVV10 relaxations in our DFT code, 6 runs (96 atoms): 180 to 467 s each on 8 vCPUs (AMD EPYC, Intel Xeon).", "r²SCAN+rVV10 relaxations and responses to fields and strains, for 3 phases, in our DFT code (96 atoms): 3,696 s on 16 vCPUs (Intel Xeon).", "the phases relaxed again in r²SCAN, in our DFT code, with steps from PET-MAD (96 atoms): 372 s on 8 vCPUs (Intel Xeon).", "r²SCAN relaxations and responses to fields and strains, for 3 phases, in our DFT code (96 atoms): 4,569 s on 16 vCPUs (Intel Xeon).", "the phases relaxed again in PBEsol, in our DFT code, with steps from PET-MAD (96 atoms): 136 s on 8 vCPUs (Intel Xeon).", "PBEsol relaxations and responses to fields and strains, for 3 phases, in our DFT code (96 atoms): 908 s on 16 vCPUs (AMD EPYC).", "the phases relaxed again in LDA, in our DFT code, with steps from PET-MAD (96 atoms): 308 s on 8 vCPUs (Intel Xeon).", "LDA relaxations and responses to fields and strains, for 3 phases, in our DFT code (96 atoms): 1,054 s on 16 vCPUs (Intel Xeon).", "HSE06 relaxations and responses to fields and strains, for 3 phases, in our DFT code (96 atoms): 17,075 s on 16 vCPUs (Intel Xeon)."]}